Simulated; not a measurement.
{"formula": "Si", "space_group": "Cmcm", "property": "band gap", "method": {"name": "HSE06, without phonons or spin–orbit coupling, but for the values that name the coupling", "program": "dft", "known_error": "In our tests on 150 semiconductors to which it gave 1 to 4 eV, HSE06 missed the measured gap by 0.3 eV on average, and was up to about 1 eV too narrow in ionic ones."}, "notes": ["HSE06's band edges were sought on its k-mesh, at points where the ground state's bands lie at or near their edges, and where its own levels pointed to a narrower gap. So a place that symmetry doesn't fix is usually taken from those bands, and is only rough.", "Coordinates of k are in the reciprocal axes of the conventional cell.", "The remaining notes are on the crystal's structure and ground state.", "A crystal with this formula and space group has been made, but this one began from another, predicted structure, and needn't have the same arrangement of atoms."], "caution": "The crystal's structure or ground state is in some doubt; see the notes after the results.", "structure": {"cell": {"a": 16.747, "b": 12.817, "c": 9.988}, "sites": [["Si", "4c", 0, 0.1446, 0.25], ["Si", "8e", 0.399, 0, 0], ["Si", "8f", 0, 0.2486, 0.0603], ["Si", "8f", 0, 0.4214, 0.1312], ["Si", "8g", 0.0708, 0.8722, 0.25], ["Si", "8g", 0.1158, 0.045, 0.25], ["Si", "16h", 0.1191, 0.2126, 0.5594], ["Si", "16h", 0.1761, 0.3755, 0.6267], ["Si", "16h", 0.1923, 0.0817, 0.0591]], "relaxed_in": "r²SCAN", "starting_structure": "a calculated one from the Alexandria database"}, "values": {"band_gap_eV": 1.85, "gap_type": "indirect, but nearly direct", "valence_top_at": "Γ", "conduction_bottom_at": "near k = (0, 0, 0.3)", "least_direct_gap_eV": 1.87, "least_direct_gap_at": "Γ", "band_gap_with_spin_orbit_eV": 1.85}, "measured": ["Measured on Si (Fd-3m): band gap 1.11 eV (indirect).", "Measured on Si (adamantine, Fd-3m): band gap 1.12 eV (300 K).", "Measured on Si (phase not stated): band gap 1.12 eV (near room temperature).", "Measured on Si (Fd-3m): smallest direct gap 3.4 eV (300 K)."], "ground_state": {"method": "r²SCAN", "program": "dft", "energy_above_hull_meV_per_atom": 130, "band_gap_eV": 1.39, "magnetic_order": "none"}, "notes_on_the_results": {"notes": ["At their nearest, the two edges' k-points lie 0.19 Å⁻¹ apart.", "Spin–orbit coupling doesn't change the gap in r²SCAN on this structure, and so is taken not to change HSE06's.", "The remaining notes are on the crystal's structure and ground state.", "Another structure of this formula, a measured one (COD 4104917) in space group Fd-3m, lies 130 meV per atom below the crystal."]}, "run_times": {"this_property": ["HSE06 single point with band energies (46 atoms, 4 k-points, bands at 6 k-points): 32 s on 32 vCPUs (AMD EPYC).", "r²SCAN+SOC single point with band energies (46 atoms, 16 k-points, with a search for the band edges over many further k-points): 41 s on 16 vCPUs (AMD EPYC).", "Together these used 28 vCPU-minutes.", "Of these, the runs added for a study of the band edges with spin–orbit coupling (methods run: r²SCAN+SOC) used 11 vCPU-minutes.", "A calculation may also rest on runs that weren't added for it."]}}